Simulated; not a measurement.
{"formula": "Ba8Pd2As", "space_group": "P-1", "property": "relaxed structure and formation energy", "method": {"name": "r²SCAN+rVV10", "program": "dft", "known_error": "On layered crystals in our tests, it missed measured formation enthalpies by 0.08 eV per atom and volumes by 1.9% on average. Its competing phases and elements may have used any of our builds. Put on one zero, their energies agreed within 0.13 meV per atom in nine of ten, but about one magnetic run in fifty ended in another state."}, "notes": ["A learned potential took the relaxation's first steps, and DFT finished it. No distortion of lower symmetry was looked for, except any that an order of spins or orbitals brings, so the crystal may be unstable against one.", "The hull is built from a list of measured and predicted phases of these elements, in the same method. Most of those were relaxed by a learned potential and then loosely by DFT, which in a few left the potential's cell as it was.", "In our tests the cohesive energies of 22 transition metals missed by 0.4 eV per atom on average, and a compound carries its elements' errors in proportion.", "The states at the Fermi level are averaged over about 0.1 eV.", "A label such as Ba1 counts that element's sites, in the structure's order.", "The formation energy is relative to bcc Ba, fcc Pd (ferromagnetic in r²SCAN+rVV10, unlike the real metal; the moments lower that metal by about 10 meV per Pd atom) and grey As.", "Our list of phases has no other structure of this formula, so none was compared.", "r²SCAN+rVV10 can give a metal moments that are too large, or that the real one lacks, and can choose the wrong order."], "caution": "Some of these results are doubtful; see the notes after them.", "structure": {"cell": {"a": 7.905, "b": 8.128, "c": 8.89, "alpha": 96.23, "beta": 116.06, "gamma": 104.73}, "sites": [["Ba", "2i", 0.0272, 0.7611, 0.6866], ["Ba", "2i", 0.2066, 0.2476, 0.8063], ["Ba", "2i", 0.2807, 0.7596, 0.1926], ["Ba", "2i", 0.4621, 0.2432, 0.316], ["Pd", "2i", 0.2595, 0.001, 0.5184], ["As", "1a", 0, 0, 0]], "relaxed_in": "r²SCAN+rVV10", "before_relaxation": {"source": "a calculated one from the Alexandria database", "space_group": "P-1", "cell": {"a": 8.083, "b": 8.16, "c": 9.048, "alpha": 96.19, "beta": 116.17, "gamma": 105.1}, "sites": [["Ba", "2i", 0.0269, 0.7603, 0.687], ["Ba", "2i", 0.2063, 0.2509, 0.8067], ["Ba", "2i", 0.2802, 0.7568, 0.1912], ["Ba", "2i", 0.4635, 0.2454, 0.3178], ["Pd", "2i", 0.261, 0.002, 0.5201], ["As", "1a", 0, 0, 0]]}}, "values": {"formation_energy_eV_per_atom": -0.491, "energy_above_hull_meV_per_atom": 56, "cohesive_energy_eV_per_atom": 3.2, "band_gap_eV": 0.0, "states_at_fermi_level_per_eV_per_atom": 0.56, "unenhanced_sommerfeld_coefficient_mJ_per_K2_per_mol_of_atoms": 1.31, "density_g_per_cm3": 4.8, "volume_Å3_per_atom": 43.64, "magnetic_order": "ferromagnetic", "kind_of_order_is_decided_in_this_method": true, "net_moment_μB_per_formula_unit": 0.62, "dimensions_of_bonding": 2, "is_polar": false, "nearest_neighbours_Å": {"Ba–Pd": 3.26, "Ba–As": 3.34}, "neighbours": {"Ba1": "2 Pd at 3.26 and 3.40 Å, 1 As at 3.34 Å and 5 Ba at 3.70 to 4.06 Å", "Ba2": "2 Pd at 3.32 and 3.40 Å, 1 As at 3.35 Å and 5 Ba at 3.70 to 4.08 Å", "Ba3": "2 Pd at 3.27 and 3.41 Å, 1 As at 3.36 Å and 5 Ba at 3.68 to 4.06 Å", "Ba4": "2 Pd at 3.31 and 3.37 Å, 1 As at 3.35 Å and 5 Ba at 3.68 to 4.08 Å", "Pd": "8 Ba at 3.26 to 3.41 Å [cube]", "As": "8 Ba (2 at 3.34, 4 at 3.35 and 2 at 3.36 Å) [AsBa₈ cube]"}, "shortest_distances_of_other_pairs_Å": {"Pd–Pd": 3.96}, "lowest_mixture_of_other_formulas": [{"formula": "Ba10Pd3", "space_group": "C2", "share_of_atoms": 0.689, "formation_energy_eV_per_atom": -0.3, "structure_is_from": "our own calculations"}, {"formula": "Ba5As3", "space_group": "P6_3/mcm", "share_of_atoms": 0.242, "formation_energy_eV_per_atom": -1.288, "structure_is_from": "the Materials Project"}, {"formula": "Ba2Pd", "space_group": "R3m", "share_of_atoms": 0.068, "formation_energy_eV_per_atom": -0.415, "structure_is_from": "OQMD"}], "energy_above_that_mixture_meV_per_atom": 56}, "notes_on_the_results": {"notes": ["The strongest bonds, judged by their lengths, form layers, and the shortest contact between those is Ba–Ba at 4.75 Å.", "A distortion to a lower symmetry shifts atoms by up to 0.02 Å, which is averaged out in the structure that is given."]}, "run_times": {"relaxation_and_ground_state": ["The learned potential PET-MAD, first guess at the structure, which DFT may not use (11 atoms): 11 s on 4 vCPUs (AMD EPYC).", "r²SCAN+rVV10 single point, 10 runs (11 atoms): from 9 s (80 k-points, light settings) to 2.6 min (80 k-points, spin-polarised, light settings) on 16 vCPUs, summing to 9.4 min.", "r²SCAN+rVV10 relaxation, 8 runs (11 atoms): from 22 s (210 k-points, 2 steps) to 3.6 min (210 k-points, spin-polarised, 2 steps) on 16 vCPUs, summing to 14 min.", "r²SCAN+rVV10 single point with band energies (11 atoms, 210 k-points, bands at 301 k-points, spin-polarised): 3.0 min on 16 vCPUs (AMD EPYC).", "Together these used 7.0 vCPU-hours."]}}